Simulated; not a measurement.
{"material": "amorphous Sn₇₄Zn₁₇Ge₉ oxide", "family": "amorphous oxide semiconductors", "design": {"base": "Sn", "second": "Zn", "second_percent": 17, "third": "Ge", "third_percent": 9, "fourth": null, "fourth_percent": 0}, "nominal_atomic_percent": {"Ge": 3.18, "O": 64.66, "Sn": 26.15, "Zn": 6.01}, "method": "One cell of this glass, which learned potentials quenched from the melt and DFT then relaxed. One cell's values scatter about the glass's. Springs kept the hot anions from pairing. So fast a quench leaves more disorder than a real glass has, and the composition may really crystallise or unmix. VASP then calculated the cells in r²SCAN+rVV10 at one k-point, without spin. A cell counts as relaxed if no force is over 0.15 eV/Å. A learned potential proposes how the ions follow a strain or a field, and directions in which it slides are pinned. That can leave one cell's modulus a fifth too high. The moduli are Voigt's averages, an upper bound. Neighbours are counted within 1.32 times the cation's usual distance to its three nearest anions, and their means are over the cations. The mean bond length averages each kind of bond's median. The formation energy is from the elements' crystals and molecules, whose runs had their own cutoff and k-meshes, with no correction. The electrons' responses are plain r²SCAN's. The spectrum is of independent electrons on a finer mesh, with the empty bands raised by HSE06's shift. Tauc's line is fitted where α is 30,000 to 200,000 per cm, and no gap is given where it ends well below the cells' lowest transitions. The index is at 633 nm, from ε∞ in a finite field, with that spectrum's dispersion.", "check_against_measurements": {"summary": "Against measurements on dense films and bulk glasses of oxides and oxynitrides, this method's mean error, and its root-mean-square error in a change, were: density 1% low and 5% (45 cases); Young's modulus 18% low and 21% (29 cases); index 1% high and 3% (34 cases); dielectric constant κ 3% low and 37% (76 cases); Tauc gap 13% low and 23% (31 cases, and 1 with no value). Over amorphous materials of all sorts, they were 1% high and 2% for 50 bond lengths, and 1% high and 13% for 53 coordination numbers. No formation energy or thermal conductivity was compared.", "properties": {"density": {"bar": "met", "least_change_taken_as_resolved": "12%"}, "Young's modulus": {"bar": "missed, with an error in a change of 21% (23% among films), against a bar of 11% and 64% for predicting no change", "least_change_taken_as_resolved": "26%"}, "refractive index": {"bar": "missed, with an error in a change of 4.1% among films, against a bar of 3.5% and 19% for predicting no change", "least_change_taken_as_resolved": "7%"}, "dielectric constant κ": {"bar": "missed, with an error in a change of 37% (45% among films), against a bar of 15% and 90% for predicting no change", "least_change_taken_as_resolved": "57%"}, "mean bond length": {"bar": "missed, with an error in a change of 2.7% among films, against a bar of 2% and 22% for predicting no change", "least_change_taken_as_resolved": "4%"}, "mean coordination number": {"bar": "missed, with an error in a change of 13% (15% among films), against a bar of 10% and 69% for predicting no change", "least_change_taken_as_resolved": "17%"}}}, "atoms_in_the_cell": {"Ge": 4, "O": 66, "Sn": 26, "Zn": 6}, "density_g_per_cm3": 6.125, "youngs_modulus_gpa": 112.607, "mean_coordination": 5.556, "mean_bond_length_angstrom": 2.037, "formation_energy_ev_per_atom": -1.71, "bulk_modulus_gpa": 109.794, "shear_modulus_gpa": 42.363, "failures": [], "structure_from_the_learned_potential": {"cubic_cell_side_angstrom": 10.938, "positions_angstrom": {"Ge": [[10.137, 10.489, 10.345], [2.934, 7.419, 8.192], [2.752, 7.367, 2.904], [9.748, 8.784, 7.442]], "O": [[1.745, 7.82, 1.491], [9.625, 7.184, 8.269], [5.553, 1.163, 10.156], [3.671, 1.395, 6.746], [9.387, 4.54, 9.573], [0.112, 3.947, 7.776], [7.466, 5.188, 2.156], [3.499, 10.875, 9.11], [3.996, 6.547, 1.617], [8.952, 6.786, 0.33], [1.609, 3.545, 5.592], [6.1, 3.039, 8.031], [10.879, 10.152, 7.12], [9.357, 3.5, 1.189], [4.371, 8.569, 7.797], [7.286, 3.063, 10.819], [7.997, 0.777, 5.156], [5.989, 2.49, 5.591], [3.45, 2.965, 9.029], [1.103, 1.576, 8.216], [7.324, 9.279, 3.704], [9.014, 1.7, 8.085], [2.846, 5.778, 3.756], [7.994, 8.853, 6.972], [5.228, 10.668, 4.672], [2.066, 4.553, 1.273], [1.501, 0.184, 3.897], [2.675, 1.243, 0.782], [0.672, 3.231, 10.587], [7.342, 10.745, 1.47], [7.082, 2.462, 2.921], [10.363, 8.187, 5.811], [6.36, 5.602, 10.477], [8.491, 6.162, 4.452], [4.771, 0.415, 2.223], [6.31, 5.85, 7.549], [6.493, 7.913, 1.663], [0.219, 5.618, 5.59], [3.894, 2.779, 3.394], [3.72, 4.431, 6.665], [9.838, 3.598, 3.804], [0.625, 6.423, 10.526], [3.936, 8.581, 3.581], [1.654, 8.523, 8.565], [1.821, 5.926, 7.937], [9.539, 8.015, 2.773], [9.448, 1.144, 10.596], [10.572, 1.738, 5.742], [0.869, 10.63, 10.108], [6.533, 8.191, 9.586], [6.447, 0.264, 7.323], [2.399, 9.969, 6.265], [9.961, 9.414, 0.814], [3.726, 6.803, 9.738], [10.027, 10.308, 4.209], [5.888, 8.374, 5.736], [9.514, 0.947, 2.295], [1.008, 2.45, 2.731], [6.024, 4.922, 4.517], [1.292, 7.93, 4.084], [9.272, 9.519, 9.155], [3.11, 7.226, 6.253], [8.344, 3.746, 5.982], [4.533, 9.197, 0.685], [4.402, 3.762, 0.549], [10.846, 5.871, 2.486]], "Sn": [[5.447, 1.682, 3.851], [10.889, 5.737, 8.786], [2.658, 3.063, 10.871], [0.197, 3.979, 1.852], [10.435, 3.697, 5.811], [5.69, 4.378, 6.394], [2.414, 2.805, 7.272], [0.75, 9.66, 5.132], [4.931, 1.241, 8.255], [8.122, 4.89, 0.267], [5.322, 7.244, 0.107], [7.64, 1.946, 6.762], [10.701, 1.337, 3.848], [8.034, 1.775, 1.164], [4.001, 9.005, 5.635], [6.25, 7.765, 7.66], [7.829, 4.241, 3.898], [10.281, 2.6, 9.225], [7.042, 10.082, 5.6], [4.156, 0.113, 0.116], [1.676, 10.521, 8.281], [5.626, 9.548, 2.478], [8.904, 9.958, 2.566], [10.339, 6.859, 4.28], [10.704, 7.433, 1.132], [2.287, 5.491, 5.688]], "Zn": [[5.638, 3.718, 9.999], [2.47, 6.279, 0.236], [3.934, 4.511, 2.374], [2.651, 1.373, 2.807], [7.586, 6.989, 2.914], [8.391, 7.936, 9.901]]}}, "structure_relaxed_by_dft": {"cubic_cell_side_angstrom": 10.937, "positions_angstrom": {"Ge": [[10.147, 10.493, 10.342], [2.936, 7.42, 8.181], [2.755, 7.371, 2.898], [9.755, 8.789, 7.442]], "O": [[1.732, 7.835, 1.489], [9.619, 7.179, 8.262], [5.558, 1.158, 10.167], [3.673, 1.399, 6.752], [9.383, 4.535, 9.573], [0.096, 3.946, 7.77], [7.47, 5.191, 2.157], [3.504, 10.872, 9.107], [3.991, 6.556, 1.613], [8.952, 6.781, 0.329], [1.618, 3.54, 5.597], [6.103, 3.031, 8.037], [10.884, 10.164, 7.106], [9.353, 3.505, 1.191], [4.384, 8.584, 7.791], [7.28, 3.057, 10.816], [8.008, 0.767, 5.154], [5.991, 2.479, 5.598], [3.447, 2.993, 9.045], [1.107, 1.587, 8.216], [7.316, 9.28, 3.699], [9.011, 1.694, 8.093], [2.858, 5.779, 3.765], [7.996, 8.853, 6.968], [5.227, 10.676, 4.698], [2.061, 4.569, 1.28], [1.497, 0.176, 3.889], [2.663, 1.24, 0.785], [0.675, 3.245, 10.582], [7.336, 10.735, 1.463], [7.079, 2.455, 2.923], [10.365, 8.182, 5.814], [6.341, 5.591, 10.482], [8.491, 6.155, 4.462], [4.775, 0.418, 2.228], [6.327, 5.854, 7.533], [6.491, 7.91, 1.658], [0.226, 5.615, 5.575], [3.879, 2.776, 3.418], [3.736, 4.44, 6.665], [9.839, 3.605, 3.801], [0.613, 6.424, 10.518], [3.945, 8.594, 3.574], [1.648, 8.527, 8.545], [1.813, 5.923, 7.93], [9.53, 8.013, 2.774], [9.454, 1.151, 10.6], [10.572, 1.735, 5.737], [0.884, 10.63, 10.099], [6.531, 8.186, 9.584], [6.453, 0.248, 7.327], [2.405, 9.976, 6.252], [9.966, 9.417, 0.814], [3.723, 6.806, 9.73], [10.023, 10.299, 4.201], [5.893, 8.354, 5.721], [9.502, 0.945, 2.296], [1.0, 2.447, 2.72], [6.018, 4.912, 4.516], [1.303, 7.93, 4.084], [9.279, 9.526, 9.147], [3.114, 7.233, 6.249], [8.344, 3.733, 5.983], [4.523, 9.196, 0.674], [4.409, 3.723, 0.594], [10.85, 5.877, 2.487]], "Sn": [[5.44, 1.684, 3.855], [10.88, 5.735, 8.781], [2.657, 3.069, 10.892], [0.193, 3.986, 1.852], [10.434, 3.696, 5.805], [5.706, 4.369, 6.401], [2.427, 2.819, 7.284], [0.75, 9.657, 5.126], [4.943, 1.231, 8.257], [8.112, 4.889, 0.263], [5.319, 7.246, 0.098], [7.647, 1.932, 6.762], [10.696, 1.333, 3.841], [8.028, 1.77, 1.161], [4.01, 9.011, 5.63], [6.258, 7.769, 7.653], [7.826, 4.24, 3.895], [10.283, 2.6, 9.226], [7.043, 10.073, 5.596], [4.144, 0.115, 0.115], [1.682, 10.528, 8.263], [5.624, 9.543, 2.463], [8.899, 9.951, 2.561], [10.334, 6.863, 4.28], [10.695, 7.433, 1.131], [2.29, 5.493, 5.692]], "Zn": [[5.618, 3.702, 10.009], [2.459, 6.299, 0.229], [3.93, 4.519, 2.399], [2.648, 1.361, 2.816], [7.574, 6.99, 2.928], [8.396, 7.94, 9.897]]}}, "run_times": ["melt and quench on the learned potential PET-MAD-S 1.6 (with VASP's single points, to correct its pressure), 6 runs (99 to 102 atoms): 2,893 to 5,409 s each on 16 vCPUs (AMD EPYC).", "r²SCAN+rVV10 relaxation in VASP, 6 runs (99 to 102 atoms): 676 to 1,903 s each on 16 vCPUs (AMD EPYC, Intel Xeon).", "r²SCAN response to a field in VASP, 4 runs (99 atoms): 1,748 to 3,872 s each on 16 vCPUs (AMD EPYC, Intel Xeon).", "r²SCAN+rVV10 force constants in VASP, 4 runs (99 atoms): 1,862 to 2,321 s each on 16 vCPUs (AMD EPYC, Intel Xeon).", "r²SCAN+rVV10 elastic constants in VASP, 6 runs (99 to 102 atoms): 2,261 to 3,984 s each on 16 vCPUs (AMD EPYC, Intel Xeon).", "HSE06 levels in VASP, 4 runs (99 atoms): 287 to 420 s each on 16 vCPUs (AMD EPYC).", "r²SCAN optical spectrum in VASP, 4 runs (99 atoms): 1,324 to 2,329 s each on 16 vCPUs (AMD EPYC, Intel Xeon)."]}